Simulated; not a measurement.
{"formula": "YMg4Ni", "space_group": "Pmma", "property": "electric field gradients and quadrupole couplings", "method": {"name": "r²SCAN", "program": "our DFT code", "known_error": "In our tests on 74 crystals, 83 quadrupole couplings of various elements lay typically 10% from the measured ones, and within 25% four times in five, though small ones can be far off."}, "notes": ["The gradients are for atoms at rest. Vzz is the tensor's principal value of largest size. A coupling is the size of eQVzz/h, for the isotope's tabulated quadrupole moment Q (Stone, IAEA, INDC(NDS)-0833, 2021). A site's number counts its element's sites in the structure's order.", "The gradient at Ni is less sure than the known error says. In our repeats of gradients over 0.3 × 10²¹ V/m² that passed our other checks, our DFT code's and VASP's sizes differed by over a quarter at 17 of 48 sites of Ni and 12 of 44 of Ir, against 4% of all others."], "caution": "Some of these results are doubtful; see the notes after them.", "values": {"sites": {"Y": {"Vzz_1e21_V_per_m2": 4.5, "asymmetry": 0.15}, "Mg1": {"Vzz_1e21_V_per_m2": -1.91, "asymmetry": 0.19, "Vzz_axis": "towards a neighbouring Ni", "isotope": "25Mg", "quadrupole_coupling_size_MHz": 9.17, "highest_NQR_line_MHz": 2.73}, "Mg2": {"Vzz_1e21_V_per_m2": 0.78, "asymmetry": 0.27, "Vzz_axis": "along a", "isotope": "25Mg", "quadrupole_coupling_size_MHz": 3.74, "highest_NQR_line_MHz": 1.11}, "Mg3": {"Vzz_1e21_V_per_m2": 1.02, "asymmetry": 0.21, "Vzz_axis": "at 88° to its shortest bond (to Ni)", "isotope": "25Mg", "quadrupole_coupling_size_MHz": 4.92, "highest_NQR_line_MHz": 1.46}, "Ni": {"Vzz_1e21_V_per_m2": 2.75, "asymmetry": 0.81, "isotope": "61Ni", "quadrupole_coupling_size_MHz": 10.8, "highest_NQR_line_MHz": 5.94}}}, "structure": {"cell": {"a": 8.481, "b": 4.184, "c": 7.254}, "sites": [["Y", "2e", 0.25, 0, 0.4121], ["Mg", "2a", 0, 0, 0], ["Mg", "2f", 0.25, 0.5, 0.0482], ["Mg", "4j", 0.0656, 0.5, 0.6974], ["Ni", "2e", 0.25, 0, 0.7914]], "relaxed_in": "r²SCAN", "starting_structure": "a guess, made by putting other elements into a known structure and scaling its cell"}, "ground_state": {"method": "r²SCAN", "program": "our DFT code", "energy_above_hull_meV_per_atom": 18, "magnetic_order": "none"}, "notes_on_the_results": {"notes": ["At Y and Ni, a coarser mesh of k-points may change the gradient by up to a quarter, or by 0.04 × 10²¹ V/m² where it is small.", "Where the asymmetry is near 1, Vzz's sign and axis say little."]}, "run_times": {"this_property": ["Our DFT code, r²SCAN single point with electric field gradients, 2 runs (12 atoms): 11 s (360 k-points) and 18 s (756 k-points) on 16 vCPUs (AMD EPYC)."]}}